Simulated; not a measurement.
{"formula": "ZrTeSe4", "space_group": "C2/m", "property": "one free layer's structure and bands, and the energy to peel it off the crystal", "method": {"name": "r²SCAN+rVV10, with HSE06 for the gap that is marked so", "program": "dft", "known_error": "In our tests its exfoliation energies lay within the wide scatter of measurements for three crystals and 35% under the one measurement for a fourth, the gaps of 11 monolayers were on average a fifth narrower than tunnelling spectra give on a substrate (which itself narrows them), and the ionisation energies of three dichalcogenides were within 0.15 eV of the usual values on a substrate, so that with the narrow gaps their affinities came out 0.4 to 0.6 eV too large, while wide-gap BN's ionisation energy was 1.5 eV too small. Those tests were all without HSE06."}, "notes": ["X lies along the layer's a, and Y along its b.", "The layer's other figures leave out spin–orbit coupling.", "The shortest contact between the crystal's layers is Se–Se.", "The layer was relaxed with about 14 Å of vacuum between its images, keeping its symmetry, and wasn't tested for distortions or unstable vibrations. Its cell is converged to about 0.3% by its stress, with any steps made between relaxations in fixed cells.", "The space group and the ground state are the bulk crystal's, as are the sizes of the errors in the later notes, though their warnings about the method hold for the layer too.", "The remaining notes are on the crystal's structure and ground state.", "Without spin–orbit coupling, a narrow gap in r²SCAN+rVV10 of a compound of Sb, Te, Hg or Tl can be too wide as well as too narrow.", "With spin–orbit coupling a gap in r²SCAN+rVV10 is usually too narrow, so it needn't be nearer the real one than the gap without."], "caution": "Some of these results are doubtful; see the notes after them.", "structure": {"free_layer": {"layer_group_in_its_standard_setting": "p2/m11", "cell": {"a": 3.855, "b": 6.821, "gamma": 90.0}, "columns": ["element", "x", "y", "height_Å"], "atoms": [["Zr", 0.0, 0.0, 0.0], ["Te", 0.5, 0.5, 0.0], ["Se", 0.0, 0.3209, -1.595], ["Se", 0.5, 0.8375, -1.547], ["Se", 0.5, 0.1625, 1.547], ["Se", 0.0, 0.6791, 1.595]], "relaxed_in": "r²SCAN+rVV10"}, "bulk_crystal": {"cell": {"a": 13.99, "b": 3.855, "c": 6.821, "beta": 118.74}, "sites": [["Zr", "2a", 0, 0, 0], ["Te", "2d", 0, 0.5, 0.5], ["Se", "4i", 0.1309, 0, 0.808], ["Se", "4i", 0.374, 0, 0.7133]], "relaxed_in": "r²SCAN+rVV10", "starting_structure": "a calculated one from the Alexandria database"}}, "values": {"exfoliation_energy_meV_per_Å2": 18.2, "exfoliation_energy_meV_per_atom": 80, "layer_band_gap_eV": 1.13, "layer_gap_is_direct": null, "layer_least_direct_gap_eV": 1.21, "layer_least_direct_gap_at": "Y", "layer_band_gap_hse06_eV": 1.42, "layer_band_gap_with_spin_orbit_eV": 1.06, "layer_ionisation_energy_eV": 5.86, "layer_electron_affinity_eV": 4.73, "layer_magnetic_order": "none", "layer_thickness_between_outermost_nuclei_Å": 3.19, "layer_strain_when_freed_percent": 0.0, "layer_spacing_in_the_crystal_Å": 6.13, "shortest_contact_between_layers_Å": 3.64}, "ground_state": {"method": "r²SCAN+rVV10", "program": "dft", "energy_above_hull_meV_per_atom": 65, "magnetic_order": "none"}, "notes_on_the_results": {"notes": ["The layer's gap comes out indirect, with its valence top at Y and its conduction bottom at X, but by under 0.1 eV, too little for the method to settle.", "In HSE06, by the DFT code, at the same positions and without spin–orbit coupling, the layer's gap is 1.42 eV, direct or nearly so. The crystal's gap in HSE06 is 0.96 eV.", "In the DFT code's r²SCAN+rVV10, the layer's gap is 1.06 eV with spin–orbit coupling and 1.14 eV without."]}, "run_times": {"this_property": ["r²SCAN+rVV10 single point, 11 runs (6 atoms): from 9 s (40 k-points, cell with vacuum) to 23 s (240 k-points) on 4 vCPUs (AMD EPYC), summing to 3.1 min.", "r²SCAN+rVV10 single point (6 atoms, 240 k-points): 10 s on 16 vCPUs (AMD EPYC).", "r²SCAN+rVV10 relaxation in a fixed cell, 3 runs (6 atoms, 40 k-points, cell with vacuum, 4 steps): 7 to 10 s each on 16 vCPUs (AMD EPYC), summing to 25 s.", "r²SCAN+rVV10 single point with band energies, 4 runs (6 atoms, 24 k-points, cell with vacuum): from 8 s (bands at 53 k-points) to 13 s (bands at 59 k-points) on 16 vCPUs (AMD EPYC), summing to 41 s.", "HSE06 single point with band energies (6 atoms, 32 k-points, bands at 3 k-points, cell with vacuum): 14 s on 32 vCPUs (AMD EPYC).", "HSE06 single point with band energies (6 atoms, 108 k-points, bands at 2 k-points): 21 s on 16 vCPUs (AMD EPYC).", "r²SCAN+rVV10+SOC single point with band energies (6 atoms, 16 k-points, bands at 10 k-points, cell with vacuum): 7 s on 16 vCPUs (AMD EPYC).", "Together these used 48 vCPU-minutes."]}}